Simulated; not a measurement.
{"formula": "Ba2Au4InGe3", "space_group": "P-4m2", "property": "orbital make-up of the electronic states", "method": {"name": "r²SCAN, with Löwdin's projections of the states", "program": "our DFT code", "known_error": "In our tests on 61 crystals, our DFT code and VASP agreed within 0.05 eV on a centre and 1 point on a share nine times in ten, but another choice of orbitals often changes a share by 10 to 60% of itself, and typically moves a centre by 0.1 eV, or by 0.3 for an early metal's d and 0.7 for a metal's p."}, "notes": ["Our DFT code projects the states on free atoms' orbitals, made orthogonal by Löwdin's method, and our own script averages over energy, so counts and shares are approximate.", "A shell's centre is the mean energy of the middle 80% of its filled states, over all its element's atoms, and its marks are the means around their 10% and 90% points. Its count includes its share of the bonds, so a formally empty shell has one too.", "Energies are from the Fermi level, and states are counted down to −12 eV, or −17 for Ba 5p, In 5s, In 5p, Ge 4s and Ge 4p. A shell may have gaps between its marks, so its centre is a mean and needn't be a level. Weight in a distant band can pull a mark far out, and the centre too.", "Densities of states are of both spins, and are converged to about 5%, except beside narrow peaks and in dips. Those at the Fermi level are averaged over about 0.1 eV, so beside a steep edge they take in its tail.", "The rest of the states lies in shells that aren't named, such as most elements' outer s, or in no orbital, as between the atoms. Most metals' empty p shells aren't projected on, so their neighbours' counts and shares take in part of that weight.", "The empty d shell of Ba is projected on for the shares, and not for the counts.", "The d shell of Ba is wide enough to take in part of the neighbours' states, so its weight at the Fermi level can be too high.", "These states are calculated without spin–orbit coupling, which would split Au 5d, Ba 5p and In 5p."], "structure": {"cell": {"a": 4.647, "c": 10.907}, "sites": [["Ba", "2g", 0, 0.5, 0.2402], ["Au", "1a", 0, 0, 0], ["Au", "1b", 0.5, 0.5, 0], ["Au", "2g", 0, 0.5, 0.6381], ["In", "1c", 0.5, 0.5, 0.5], ["Ge", "1d", 0, 0, 0.5], ["Ge", "2g", 0, 0.5, 0.8775]], "relaxed_in": "r²SCAN", "starting_structure": "a calculated one from the Alexandria database"}, "values": {"filled_shells": {"Ba 5p": {"electrons_per_atom": 6.0, "centre_eV": -13.46, "lower_mark_eV": -13.6, "upper_mark_eV": -12.5}, "Au 5d": {"electrons_per_atom": 9.6, "centre_eV": -4.83, "lower_mark_eV": -5.8, "upper_mark_eV": -3.5}, "In 5s": {"electrons_per_atom": 1.4, "centre_eV": -5.44, "lower_mark_eV": -8.4, "upper_mark_eV": -1.5}, "In 5p": {"electrons_per_atom": 2.3, "centre_eV": -3.16, "lower_mark_eV": -9.0, "upper_mark_eV": -0.3}, "Ge 4s": {"electrons_per_atom": 1.7, "centre_eV": -8.31, "lower_mark_eV": -9.9, "upper_mark_eV": -2.4}, "Ge 4p": {"electrons_per_atom": 3.2, "centre_eV": -2.91, "lower_mark_eV": -6.2, "upper_mark_eV": -0.4}}, "states_at_the_fermi_level_per_eV_per_atom": 0.42, "mean_states_per_eV_per_atom_in_ranges_from_the_fermi_level": {"−1.5 to 0 eV": 0.47, "−0.3 to 0 eV": 0.47, "0 to 0.3 eV": 0.41, "0 to 1.5 eV": 0.33}, "shares_at_the_fermi_level_percent": {"Ge 4p": 39, "Ba 5d": 22, "In 5p": 12, "Au 5d": 11, "Ge 4s": 3, "In 5s": 2, "the rest": 10}, "states_at_the_fermi_level_per_eV_per_atom_of_its_element": {"Ba 5d": 0.46, "Au 5d": 0.12, "In 5s": 0.091, "In 5p": 0.5, "Ge 4s": 0.045, "Ge 4p": 0.55}}, "ground_state": {"method": "r²SCAN", "program": "our DFT code", "energy_above_hull_meV_per_atom": 14, "magnetic_order": "none"}, "notes_on_the_results": {"notes": ["Within 1.5 eV of the Fermi level the density of states, per eV and atom and averaged over about 0.1 eV, is highest (0.56) at −0.65 eV. It stays above half of that from −2.73 to +1.18 eV, which reaches beyond those 1.5 eV. Within 1.5 eV of the Fermi level it is lowest (0.14) at +1.45 eV."]}, "run_times": {"this_property": ["Our DFT code, r²SCAN single point with density of states, 2 runs (10 atoms, 256 k-points, 1,176-point k-mesh for the density of states): 44 to 45 s each on 16 vCPUs (AMD EPYC).", "Of these, the runs added for the analysis of the shells (methods run: r²SCAN) used 12 vCPU-minutes.", "Of these, the runs added for the analysis of the Fermi level (methods run: r²SCAN) used 12 vCPU-minutes.", "A calculation may also rest on runs that weren't added for it."]}}